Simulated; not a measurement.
{"material": "amorphous SiO₂/largely crystalline HfO₂ with an oxide layer of 50% Al and 50% Ge", "family": "dipole layers between amorphous silica and largely crystalline hafnia", "design": {"dopant": "Ge", "codopant": "Al", "share": 50}, "added_cations_1e14_per_cm2": {"Al": 3.63, "Ge": 3.63}, "method": "Learned potentials made this structure. NEP89 quenched the two films, and PET-MAD relaxed them, and then, with every mass set to 25 u, melted the middle of the stack at 5000 K, held it at 3200 K for 4.5 ps, cooled it to 1400 K in 9 ps and then to 100 K, and relaxed it. r²SCAN at 500 eV (PAW, Γ point, dipole correction) then relaxed it for up to 12 steps, towards 0.12 eV/Å. Atoms tagged 0 stayed where the potentials put them, and those tagged 2 moved as one body. The undoped stacks' and crystalline oxides' values were calculated beforehand in the DFT code, with the same PAW files. A threshold shift is the vacuum step of a blank, which is the same stack with a layer of HfO₂, less this stack's.", "check_against_measurements": "This method missed its check: for six elements, differences between mean shifts were 0.32 V off, where 0.25 was allowed and predicting no change gives 0.44. That supports a large change's direction, and not its size. The other quantities are unchecked. Measured with Al alone, in other stacks: +40 mV for each 10¹⁴/cm² (Suarez-Segovia et al., IEEE Electron Device Letters), and +0.12 V for 0.56 nm of its oxide (Zheng et al., IEEE Transactions on Electron Devices, 2022). No measured shift was compared for Ge.", "limits": "There is no silicon channel, gate metal or fixed charge, and the layer was put at the interface by hand. The potentials have no explicit long-range electrostatics. PET-MAD's energies favour large dipoles more than r²SCAN's do, so it probably exaggerates differences between layers. The slab's free faces can set its gap. The melt's height is fixed by an assumed volume for each oxide, which the added thickness mostly repeats.", "note": "This is one small glass. Its step scatters from glass to glass by 0.6 to 1.2 V, depending on the layer, so only the mean of many is a prediction. A state's shares are as the DFT code divides it among the atoms, and another division would give other shares.", "zero_of_the_shifts": "The blank only adds HfO₂ to HfO₂, which should shift nothing, yet its vacuum step lies 0.26 ± 0.05 V from that of the stack with no layer, for an unknown cause. So the zero of these shifts is unsure by about that much, and those from the blank were mostly more negative than the measured ones.", "threshold_shift_of_all_cells_V": {"mean": 0.237, "standard_error": 0.084, "cells": 124, "mean_from_the_stack_with_no_layer": 0.502}, "r2SCAN": {"vacuum_step_hafnia_less_silica_eV": -2.472, "slab_gap_eV": 4.236, "highest_filled_state_shares": {"Si": 0.02, "O": 0.96, "Hf": 0.01, "Ge": 0.0, "Al": 0.01}, "lowest_empty_state_shares": {"Si": 0.01, "O": 0.52, "Hf": 0.15, "Ge": 0.3, "Al": 0.01}, "threshold_shift_V": 0.778, "largest_force_left_eV_per_angstrom": 0.04, "dopants": {"Al": {"effective_coordination_number": 4.15, "oxygen_bond_angstrom": 1.793, "share_of_its_oxygens_on_Si": 0.43, "share_of_its_oxygens_on_Hf": 0.57}, "Ge": {"effective_coordination_number": 4.16, "oxygen_bond_angstrom": 1.769, "share_of_its_oxygens_on_Si": 0.21, "share_of_its_oxygens_on_Hf": 0.5}}, "Si_O_Si_bridges": 42, "oxygens_on_one_Si": 12, "O_O_bonds": 0}, "structure_from_the_learned_potentials": {"cell_angstrom": [10.5, 10.5, 29.0], "elements": "Si O O O O O Si O O O O O Si Si O Si O O O Si O O O Si O Si Si Si O O Si Si O Si Si Si O O O Si Si O Si O O Si O O O O O Si O Si O O O O Si O Si O Si O O O O O O O O O O O O O O O Hf Hf O O O O O Hf Hf Hf Hf O O O O O O O Hf O Hf Hf O Hf O Hf Hf O O O O O Hf O O O O O O Hf O O O Hf O O Hf Hf O Hf O O Hf O Hf Hf O Hf O O O O O O Hf Hf Ge Al Ge O Al O O O O O O Al Al O O Ge Ge O O O O O", "tags": "1101111100111111100001001000011101100010000010000010101010100010111001111112221212212121112122112122222122211121121221121211111222122122111222111111111111111111111111", "positions_angstrom": [[10.445, 3.306, 11.332], [7.775, 6.284, 11.914], [5.498, 1.942, 7.886], [6.831, 10.389, 18.19], [6.656, 1.282, 16.161], [3.642, 8.13, 9.94], [2.621, 6.939, 9.513], [5.79, 4.926, 12.916], [8.62, 5.064, 6.786], [3.021, 6.167, 8.092], [5.32, 2.31, 11.907], [7.252, 3.834, 11.129], [5.032, 8.561, 10.674], [9.901, 6.344, 16.549], [1.23, 6.972, 12.753], [2.414, 4.188, 14.789], [6.602, 7.228, 14.116], [2.45, 4.68, 5.883], [6.457, 4.384, 8.115], [3.416, 8.642, 6.347], [3.221, 0.674, 7.526], [8.095, 5.862, 9.375], [1.993, 8.897, 7.143], [6.089, 3.212, 7.063], [9.347, 1.357, 15.106], [8.752, 9.887, 7.408], [2.376, 6.126, 6.577], [6.188, 8.374, 7.898], [5.011, 3.895, 6.06], [3.788, 1.52, 9.977], [1.913, 5.545, 12.19], [4.373, 1.089, 11.433], [9.232, 0.253, 6.108], [8.162, 5.147, 10.815], [2.941, 1.292, 14.087], [0.744, 7.982, 7.669], [3.233, 3.182, 7.878], [9.786, 8.64, 7.58], [1.141, 7.572, 9.204], [7.53, 5.58, 7.902], [8.826, 3.444, 6.687], [0.48, 1.343, 7.726], [0.002, 1.269, 6.166], [3.533, 9.895, 5.316], [2.612, 5.941, 10.785], [3.462, 3.5, 6.279], [7.404, 2.807, 6.216], [4.726, 8.61, 7.28], [8.807, 0.345, 8.727], [3.287, 2.171, 5.372], [3.143, 7.423, 14.834], [3.953, 1.818, 8.427], [3.179, 0.997, 12.512], [2.821, 0.724, 5.919], [7.158, 2.686, 13.655], [9.991, 2.781, 5.759], [8.511, 5.558, 16.399], [9.069, 2.975, 8.229], [6.354, 6.461, 12.693], [6.768, 6.92, 7.48], [9.789, 1.638, 8.786], [0.836, 6.633, 6.739], [6.382, 3.422, 12.461], [7.237, 9.408, 7.234], [4.979, 10.076, 11.277], [10.466, 2.136, 10.18], [1.315, 4.05, 11.831], [3.229, 7.18, 5.666], [1.272, 0.677, 5.405], [9.672, 4.639, 10.868], [0.088, 6.68, 15.149], [6.158, 8.551, 9.502], [1.068, 1.716, 19.84], [9.077, 5.258, 19.834], [8.99, 1.748, 19.954], [10.087, 5.283, 23.634], [2.03, 5.289, 23.674], [7.598, 3.541, 21.866], [2.598, 1.766, 18.361], [0.882, 0.033, 23.254], [9.007, 8.831, 19.953], [10.124, 3.532, 21.677], [2.031, 8.782, 23.674], [9.703, 7.43, 17.818], [4.832, 5.295, 23.615], [10.397, 0.049, 19.608], [3.462, 8.788, 22.139], [10.478, 3.499, 19.651], [2.612, 5.226, 18.193], [3.721, 8.889, 19.833], [4.833, 1.794, 23.617], [6.948, 6.924, 18.135], [10.124, 7.035, 21.678], [4.873, 7.04, 21.657], [0.748, 3.709, 14.962], [1.496, 3.5, 18.263], [8.715, 5.29, 22.162], [4.341, 6.654, 17.593], [8.715, 1.791, 22.161], [0.882, 7.035, 23.256], [7.6, 7.042, 21.866], [6.123, 0.043, 23.249], [4.832, 8.792, 23.613], [0.248, 0.14, 16.137], [0.884, 3.534, 23.256], [2.344, 0.035, 21.856], [4.872, 3.538, 21.661], [3.914, 0.459, 15.03], [6.338, 5.189, 19.794], [3.809, 5.373, 19.919], [6.125, 3.542, 23.249], [0.398, 5.283, 17.282], [1.846, 7.141, 18.419], [7.272, 5.292, 23.678], [3.772, 1.705, 20.063], [2.347, 3.538, 21.859], [10.087, 8.791, 23.633], [7.898, 8.689, 18.228], [8.184, 8.694, 16.149], [2.034, 1.784, 23.673], [9.383, 3.212, 17.821], [6.125, 7.042, 23.246], [6.356, 1.758, 19.74], [3.889, 3.438, 18.111], [5.318, 6.903, 19.496], [7.813, 5.089, 18.224], [1.031, 8.806, 20.001], [3.464, 1.787, 22.142], [7.275, 1.794, 23.684], [7.596, 0.044, 21.867], [5.223, 3.469, 19.554], [7.272, 8.794, 23.679], [3.463, 5.29, 22.141], [5.278, 0.014, 19.569], [2.344, 7.038, 21.854], [8.714, 8.793, 22.16], [9.378, 0.127, 17.78], [2.726, 5.153, 13.537], [3.227, 2.842, 14.481], [4.871, 0.041, 21.66], [10.092, 1.784, 23.63], [10.123, 0.031, 21.674], [0.137, 6.942, 19.639], [7.75, 1.702, 18.161], [2.347, 8.825, 18.69], [7.546, 1.296, 14.621], [6.986, 8.739, 14.908], [5.387, 7.445, 11.808], [5.125, 0.329, 16.264], [9.836, 2.576, 12.612], [1.32, 1.055, 14.269], [1.121, 5.227, 19.935], [4.325, 0.636, 17.827], [0.888, 9.122, 15.061], [7.133, 10.184, 13.976], [0.046, 2.259, 14.101], [0.402, 3.516, 16.791], [6.244, 8.68, 19.766], [5.454, 8.943, 15.971], [4.024, 7.827, 16.287], [1.399, 7.583, 14.418], [3.1, 9.017, 17.088], [2.73, 4.898, 16.169], [6.724, 3.464, 17.974], [1.452, 10.339, 18.142], [1.142, 1.813, 16.709]]}, "structure_after_r2SCAN": {"cell_angstrom": [10.5, 10.5, 29.0], "elements": "Si O O O O O Si O O O O O Si Si O Si O O O Si O O O Si O Si Si Si O O Si Si O Si Si Si O O O Si Si O Si O O Si O O O O O Si O Si O O O O Si O Si O Si O O O O O O O O O O O O O O O Hf Hf O O O O O Hf Hf Hf Hf O O O O O O O Hf O Hf Hf O Hf O Hf Hf O O O O O Hf O O O O O O Hf O O O Hf O O Hf Hf O Hf O O Hf O Hf Hf O Hf O O O O O O Hf Hf Ge Al Ge O Al O O O O O O Al Al O O Ge Ge O O O O O", "tags": "1101111100111111100001001000011101100010000010000010101010100010111001111112221212212121112122112122222122211121121221121211111222122122111222111111111111111111111111", "positions_angstrom": [[10.42, 3.197, 11.319], [7.761, 6.128, 11.923], [5.498, 1.942, 7.886], [6.718, 10.01, 18.058], [6.553, 0.961, 16.048], [3.616, 8.044, 9.982], [2.592, 6.877, 9.516], [5.748, 4.734, 12.837], [8.62, 5.064, 6.786], [3.021, 6.167, 8.092], [5.317, 2.151, 11.866], [7.286, 3.688, 11.096], [5.026, 8.447, 10.672], [9.829, 5.974, 16.44], [1.182, 6.712, 12.684], [2.337, 3.9, 14.707], [6.512, 6.96, 14.1], [2.45, 4.68, 5.883], [6.457, 4.384, 8.115], [3.416, 8.642, 6.347], [3.221, 0.674, 7.526], [8.105, 5.802, 9.384], [1.993, 8.897, 7.143], [6.089, 3.212, 7.063], [9.245, 1.052, 14.985], [8.752, 9.887, 7.408], [2.376, 6.126, 6.577], [6.188, 8.374, 7.898], [5.011, 3.895, 6.06], [3.788, 1.435, 9.954], [1.917, 5.329, 12.118], [4.352, 0.955, 11.39], [9.232, 0.253, 6.108], [8.169, 5.032, 10.794], [2.846, 1.011, 14.001], [0.744, 7.982, 7.669], [3.233, 3.182, 7.878], [9.786, 8.64, 7.58], [1.13, 7.546, 9.206], [7.53, 5.58, 7.902], [8.826, 3.444, 6.687], [0.48, 1.343, 7.726], [0.002, 1.269, 6.166], [3.533, 9.895, 5.316], [2.598, 5.798, 10.73], [3.462, 3.5, 6.279], [7.404, 2.807, 6.216], [4.726, 8.61, 7.28], [8.807, 0.345, 8.727], [3.287, 2.171, 5.372], [3.109, 7.155, 14.706], [3.953, 1.818, 8.427], [3.121, 0.845, 12.422], [2.821, 0.724, 5.919], [7.128, 2.489, 13.61], [9.991, 2.781, 5.759], [8.44, 5.198, 16.255], [9.069, 2.975, 8.229], [6.312, 6.266, 12.64], [6.768, 6.92, 7.48], [9.789, 1.638, 8.786], [0.836, 6.633, 6.739], [6.386, 3.25, 12.402], [7.237, 9.408, 7.234], [4.972, 9.952, 11.289], [10.462, 2.043, 10.183], [1.343, 3.84, 11.747], [3.229, 7.18, 5.666], [1.272, 0.677, 5.405], [9.692, 4.561, 10.88], [0.1, 6.323, 15.091], [6.149, 8.491, 9.505], [0.962, 1.327, 19.709], [8.975, 4.861, 19.706], [8.887, 1.354, 19.839], [9.985, 4.873, 23.501], [1.928, 4.878, 23.54], [7.496, 3.13, 21.732], [2.491, 1.381, 18.239], [0.78, -0.377, 23.121], [8.901, 8.443, 19.821], [10.022, 3.122, 21.544], [1.929, 8.372, 23.54], [9.605, 7.064, 17.694], [4.729, 4.884, 23.482], [10.295, -0.347, 19.483], [3.36, 8.377, 22.006], [10.383, 3.112, 19.528], [2.518, 4.853, 18.084], [3.613, 8.508, 19.712], [4.731, 1.384, 23.484], [6.865, 6.539, 17.999], [10.022, 6.624, 21.544], [4.77, 6.629, 21.524], [0.688, 3.391, 14.891], [1.412, 3.122, 18.152], [8.613, 4.88, 22.028], [4.277, 6.306, 17.479], [8.612, 1.38, 22.028], [0.78, 6.625, 23.123], [7.498, 6.632, 21.733], [6.021, -0.368, 23.116], [4.729, 8.382, 23.48], [0.1, -0.202, 16.014], [0.781, 3.124, 23.123], [2.242, -0.376, 21.722], [4.77, 3.128, 21.527], [3.807, 0.127, 14.916], [6.262, 4.8, 19.663], [3.733, 4.972, 19.795], [6.022, 3.131, 23.115], [0.283, 4.902, 17.219], [1.748, 6.754, 18.302], [7.169, 4.882, 23.545], [3.664, 1.299, 19.935], [2.244, 3.128, 21.725], [9.985, 8.381, 23.5], [7.794, 8.311, 18.099], [8.144, 8.422, 16.03], [1.931, 1.374, 23.54], [9.281, 2.831, 17.7], [6.022, 6.632, 23.112], [6.25, 1.37, 19.621], [3.793, 3.046, 17.984], [5.241, 6.513, 19.368], [7.728, 4.701, 18.074], [0.93, 8.411, 19.888], [3.361, 1.377, 22.008], [7.172, 1.384, 23.55], [7.494, -0.366, 21.734], [5.131, 3.091, 19.417], [7.169, 8.383, 23.546], [3.36, 4.879, 22.008], [5.17, -0.373, 19.437], [2.241, 6.627, 21.721], [8.612, 8.383, 22.026], [9.269, -0.225, 17.669], [2.693, 4.876, 13.476], [3.144, 2.54, 14.467], [4.769, -0.37, 21.527], [9.989, 1.374, 23.496], [10.02, -0.379, 21.541], [0.04, 6.544, 19.508], [7.636, 1.316, 18.048], [2.241, 8.44, 18.564], [7.449, 1.04, 14.512], [6.919, 8.488, 14.819], [5.385, 7.291, 11.768], [5.023, 0.007, 16.143], [9.768, 2.471, 12.574], [1.227, 0.754, 14.14], [1.026, 4.835, 19.838], [4.226, 0.274, 17.703], [0.793, 8.808, 14.957], [7.05, 9.921, 13.869], [-0.039, 1.964, 14.008], [0.31, 3.147, 16.69], [6.145, 8.292, 19.633], [5.391, 8.648, 15.889], [3.979, 7.492, 16.178], [1.357, 7.286, 14.346], [3.014, 8.644, 16.981], [2.649, 4.618, 16.083], [6.623, 3.085, 17.855], [1.34, 9.947, 18.022], [1.019, 1.443, 16.601]]}, "run_times": ["melt and quench of 2 cells with the learned potential PET-MAD, 64 runs (166 atoms): 2,075 to 5,449 s each on 4 vCPUs (AMD EPYC, Intel Xeon).", "r²SCAN relaxation, 128 runs (166 atoms): 101 to 726 s each on 16 vCPUs (AMD EPYC, Intel Xeon).", "HSE06 single point, 4 runs (166 atoms): 355 to 490 s each on 16 vCPUs (AMD EPYC)."]}